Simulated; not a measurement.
{"material": "amorphous Hf₄₃Ti₃₁Zr₂₆ oxide", "family": "amorphous high-κ oxides", "design": {"base": "Hf", "second": "Ti", "second_percent": 31, "third": "Zr", "third_percent": 26, "fourth": null, "fourth_percent": 0, "nitrogen": 0}, "nominal_atomic_percent": {"Hf": 14.33, "O": 66.67, "Ti": 10.33, "Zr": 8.67}, "method": "One cell of this glass, which learned potentials quenched from the melt and DFT then relaxed. One cell's values scatter about the glass's. Springs kept the hot anions from pairing. So fast a quench leaves more disorder than a real glass has, and the composition may really crystallise or unmix. VASP then calculated the cells in r²SCAN+rVV10 at one k-point, without spin. A cell counts as relaxed if no force is over 0.15 eV/Å. A learned potential proposes how the ions follow a strain or a field, and directions in which it slides are pinned. That can leave one cell's modulus a fifth too high. The moduli are Voigt's averages, an upper bound. Neighbours are counted within 1.32 times the cation's usual distance to its three nearest anions, and their means are over the cations. The mean bond length averages each kind of bond's median. The formation energy is from the elements' crystals and molecules, whose runs had their own cutoff and k-meshes, with no correction. The electrons' responses are plain r²SCAN's. The spectrum is of independent electrons on a finer mesh, with the empty bands raised by HSE06's shift. Tauc's line is fitted where α is 30,000 to 200,000 per cm, and no gap is given where it ends well below the cells' lowest transitions. The index is at 633 nm, from ε∞ in a finite field, with that spectrum's dispersion.", "check_against_measurements": {"summary": "Against measurements on dense films and bulk glasses of oxides and oxynitrides, this method's mean error, and its root-mean-square error in a change, were: density 1% low and 5% (45 cases); Young's modulus 18% low and 21% (29 cases); index 1% high and 3% (34 cases); dielectric constant κ 3% low and 37% (76 cases); Tauc gap 13% low and 23% (31 cases, and 1 with no value). Over amorphous materials of all sorts, they were 1% high and 2% for 50 bond lengths, and 1% high and 13% for 53 coordination numbers. No formation energy or thermal conductivity was compared.", "properties": {"density": {"bar": "met", "least_change_taken_as_resolved": "12%"}, "Young's modulus": {"bar": "missed, with an error in a change of 21% (23% among films), against a bar of 11% and 64% for predicting no change", "least_change_taken_as_resolved": "26%"}, "refractive index": {"bar": "missed, with an error in a change of 4.1% among films, against a bar of 3.5% and 19% for predicting no change", "least_change_taken_as_resolved": "7%"}, "dielectric constant κ": {"bar": "missed, with an error in a change of 37% (45% among films), against a bar of 15% and 90% for predicting no change", "least_change_taken_as_resolved": "57%"}, "Tauc gap": {"bar": "missed, with an error in a change of 23%, against a bar of 9% and 39% for predicting no change", "least_change_taken_as_resolved": "26%"}, "mean bond length": {"bar": "missed, with an error in a change of 2.7% among films, against a bar of 2% and 22% for predicting no change", "least_change_taken_as_resolved": "4%"}, "mean coordination number": {"bar": "missed, with an error in a change of 13% (15% among films), against a bar of 10% and 69% for predicting no change", "least_change_taken_as_resolved": "17%"}}}, "atoms_in_the_cell": {"Hf": 14, "O": 66, "Ti": 11, "Zr": 8}, "density_g_per_cm3": 6.988, "youngs_modulus_gpa": 146.578, "mean_coordination": 6.273, "mean_bond_length_angstrom": 2.069, "formation_energy_ev_per_atom": -3.592, "static_dielectric_constant": 28.276, "refractive_index": 2.256, "tauc_gap_ev": 4.427, "bulk_modulus_gpa": 150.351, "shear_modulus_gpa": 54.795, "electronic_dielectric_constant": 4.884, "hse06_gap_between_levels_at_gamma_ev": 4.295, "failures": [], "structure_from_the_learned_potential": {"cubic_cell_side_angstrom": 10.537, "positions_angstrom": {"Hf": [[3.057, 10.183, 6.035], [4.804, 7.268, 8.532], [7.214, 9.933, 8.508], [5.644, 2.848, 2.554], [8.595, 2.516, 4.254], [8.589, 6.908, 8.134], [5.388, 6.813, 1.124], [2.961, 0.653, 1.93], [9.432, 9.206, 0.477], [6.379, 9.852, 1.291], [0.749, 3.653, 2.319], [0.514, 1.215, 10.06], [7.809, 8.104, 3.811], [1.543, 8.281, 8.656]], "O": [[5.432, 9.051, 7.914], [8.989, 5.121, 9.269], [7.229, 3.43, 0.947], [8.571, 6.324, 3.293], [6.82, 1.196, 1.929], [10.024, 5.028, 1.302], [9.087, 0.252, 8.002], [0.073, 6.802, 8.433], [4.907, 4.796, 1.768], [6.942, 0.9, 6.922], [6.705, 6.265, 8.646], [7.233, 5.965, 0.969], [4.923, 5.889, 6.848], [4.394, 5.989, 10.131], [4.5, 10.317, 0.959], [9.491, 1.299, 5.588], [4.891, 9.467, 5.038], [8.282, 3.593, 5.946], [5.837, 8.374, 2.698], [7.202, 4.148, 3.554], [8.447, 5.995, 6.228], [0.932, 6.109, 5.804], [5.922, 8.335, 10.464], [5.704, 0.811, 9.1], [7.752, 0.029, 10.451], [7.576, 9.866, 4.82], [2.612, 10.023, 7.916], [0.029, 3.846, 7.117], [3.396, 8.474, 9.645], [1.941, 1.162, 5.577], [6.155, 6.921, 4.655], [3.628, 6.269, 4.676], [8.414, 8.353, 9.517], [4.566, 3.901, 4.018], [1.065, 3.051, 0.333], [0.683, 8.911, 6.614], [2.633, 8.597, 4.79], [2.405, 0.761, 10.519], [6.658, 1.862, 4.322], [3.749, 7.094, 2.377], [9.915, 0.579, 1.099], [2.797, 3.846, 6.326], [2.08, 4.221, 3.814], [10.081, 4.049, 4.164], [9.276, 2.677, 2.317], [9.78, 8.44, 4.536], [9.21, 2.293, 9.825], [8.104, 8.602, 7.041], [1.687, 1.922, 2.915], [0.67, 1.755, 8.134], [4.503, 1.153, 6.254], [4.24, 1.291, 3.458], [5.671, 3.513, 6.463], [2.9, 7.086, 7.545], [1.303, 6.844, 3.295], [2.312, 4.899, 1.45], [0.46, 9.624, 9.73], [8.121, 9.05, 2.085], [5.21, 3.706, 9.264], [4.093, 2.485, 1.189], [2.072, 4.473, 8.958], [1.536, 6.945, 10.424], [7.338, 2.987, 8.361], [2.09, 9.406, 2.112], [3.435, 2.184, 8.507], [10.399, 7.896, 1.501]], "Ti": [[6.107, 0.467, 5.354], [9.984, 4.914, 5.797], [8.363, 1.765, 0.839], [5.511, 2.36, 7.84], [3.436, 5.224, 3.004], [4.561, 7.899, 4.118], [1.62, 7.711, 1.703], [0.958, 7.706, 4.87], [8.32, 5.028, 2.142], [1.986, 3.015, 7.786], [3.19, 5.713, 6.35]], "Zr": [[3.564, 3.976, 10.488], [6.604, 4.964, 5.526], [3.938, 10.435, 9.434], [9.442, 9.827, 6.134], [2.998, 2.528, 4.576], [9.088, 2.266, 7.555], [7.069, 4.497, 9.711], [0.415, 5.327, 9.969]]}}, "structure_relaxed_by_dft": {"cubic_cell_side_angstrom": 10.457, "positions_angstrom": {"Hf": [[2.939, 10.312, 6.106], [4.847, 6.816, 7.898], [7.002, 9.864, 8.607], [5.816, 3.062, 2.574], [8.549, 2.58, 4.428], [8.283, 6.896, 7.739], [5.198, 6.974, 0.721], [2.759, 0.676, 2.45], [9.194, 8.948, 0.394], [6.358, 9.809, 1.843], [0.775, 3.514, 2.606], [0.659, 0.919, 10.079], [8.165, 8.107, 4.099], [1.643, 8.04, 8.357]], "O": [[6.229, 8.174, 7.779], [8.639, 5.227, 9.144], [7.345, 3.535, 1.059], [8.823, 6.477, 3.188], [6.8, 1.332, 2.027], [9.908, 4.676, 1.333], [8.819, 0.287, 8.162], [10.395, 6.777, 8.024], [4.953, 5.005, 1.869], [6.847, 0.26, 6.68], [6.656, 5.648, 7.59], [7.13, 6.101, 0.845], [4.721, 6.137, 5.931], [5.116, 5.713, 9.578], [4.399, 10.309, 1.537], [9.421, 1.356, 5.768], [4.542, 9.112, 5.56], [7.951, 3.454, 6.175], [5.467, 7.911, 2.567], [7.4, 4.238, 3.561], [8.717, 5.906, 5.926], [1.039, 6.545, 5.351], [5.864, 8.79, 0.074], [5.333, 0.506, 8.961], [7.626, 0.045, 0.132], [6.586, 9.533, 4.054], [2.883, 9.754, 8.048], [10.376, 3.898, 7.24], [3.813, 7.91, 9.431], [2.026, 1.68, 6.194], [6.651, 6.861, 4.752], [3.436, 6.857, 4.018], [8.288, 8.289, 9.217], [4.913, 3.914, 4.288], [1.368, 2.076, 1.25], [1.132, 9.077, 6.413], [2.2, 9.711, 4.088], [2.743, 1.047, 10.153], [6.618, 1.881, 4.397], [3.286, 6.949, 1.448], [9.866, 0.293, 1.087], [2.42, 4.24, 6.345], [2.327, 4.541, 3.898], [10.144, 4.018, 4.394], [9.374, 2.326, 2.579], [9.916, 9.175, 4.376], [9.372, 2.285, 9.968], [8.5, 8.464, 6.327], [1.765, 2.063, 3.665], [0.521, 1.523, 8.129], [4.494, 1.227, 6.508], [4.034, 0.97, 4.151], [5.265, 3.649, 6.872], [2.842, 6.88, 7.191], [1.076, 7.37, 2.85], [2.171, 4.555, 1.389], [0.454, 9.38, 9.472], [8.138, 8.788, 2.137], [5.063, 3.168, 9.938], [3.956, 2.451, 1.952], [1.365, 3.834, 9.43], [1.699, 6.708, 9.9], [7.088, 2.704, 8.581], [1.952, 9.486, 1.207], [3.281, 2.712, 8.377], [10.172, 7.245, 0.679]], "Ti": [[5.819, 0.432, 5.267], [10.293, 5.155, 5.839], [8.452, 1.672, 0.992], [5.117, 2.339, 8.049], [3.344, 5.444, 2.566], [5.087, 7.766, 4.4], [1.572, 7.722, 1.139], [1.066, 8.313, 4.368], [8.26, 5.239, 2.055], [1.626, 2.957, 7.62], [2.844, 5.871, 5.597]], "Zr": [[3.092, 3.082, 0.062], [6.449, 4.799, 5.599], [3.982, 9.884, 9.932], [9.754, 9.988, 6.502], [3.242, 2.773, 4.879], [8.91, 2.38, 7.751], [6.75, 4.434, 9.72], [0.096, 5.435, 9.874]]}}, "run_times": ["melt and quench on the learned potential PET-MAD-S 1.6 (with VASP's single points, to correct its pressure), 6 runs (96 to 102 atoms): 3,322 to 6,301 s each on 4 vCPUs (AMD EPYC, Intel Xeon).", "r²SCAN+rVV10 relaxation in VASP, 6 runs (96 to 102 atoms): 297 to 2,349 s each on 16 vCPUs (AMD EPYC, Intel Xeon).", "r²SCAN response to a field in VASP, 4 runs (96 to 99 atoms): 990 to 2,357 s each on 16 vCPUs (AMD EPYC).", "r²SCAN+rVV10 force constants in VASP, 4 runs (96 to 99 atoms): 445 to 1,026 s each on 16 vCPUs (AMD EPYC, Intel Xeon).", "r²SCAN+rVV10 elastic constants in VASP, 6 runs (96 to 102 atoms): 810 to 2,292 s each on 16 vCPUs (AMD EPYC, Intel Xeon).", "HSE06 levels in VASP, 4 runs (96 to 99 atoms): 178 to 332 s each on 16 vCPUs (AMD EPYC, Intel Xeon).", "r²SCAN optical spectrum in VASP, 4 runs (96 to 99 atoms): 481 to 951 s each on 16 vCPUs (AMD EPYC, Intel Xeon)."]}